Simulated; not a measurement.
{"series": "Responses to fields and strains: AlN with n Sr on cation sites and n Sn on cation sites, in a cell of 48 formula units, stress-free", "what_changes": "the number n", "about": "These values are gathered from the members' own records, and the series may have further members that aren't given here. A pair of members is compared in the methods that have both. The methods disagree on it if two put it in opposite orders, each by more than any stated margin, and it's otherwise too close to tell if one is within that margin. Signs are counted likewise. A percentage is null where the mean size is within the margin. Agreement between methods doesn't show that they're right.", "quantities": [{"quantity": "the wurtzite phase's static permittivity along c", "methods_and_checks": ["DFT, for one domain at 0 K, from structures that the learned potential PET-MAD proposed. Each functional has its own relaxations. Against measurements, the static permittivity of stress-free cells in r²SCAN+rVV10 had errors of −35 to +15% (9 values) in AlN and its alloys."], "members": [{"member": "n = 0 (Al48N48)", "r²SCAN+rVV10": 9.15, "r²SCAN": 9.17, "PBEsol": 9.79, "LDA": 9.53, "HSE06": 9.15}, {"member": "n = 2 (Al44Sr2Sn2N48)", "r²SCAN+rVV10": 10.52, "r²SCAN": 10.56, "PBEsol": 11.13, "LDA": 10.87, "HSE06": 10.41}, {"member": "n = 4 (Al40Sr4Sn4N48)", "r²SCAN+rVV10": 11.02, "r²SCAN": 11.1, "PBEsol": 11.73, "LDA": 11.42, "HSE06": 10.94}, {"member": "n = 6 (Al36Sr6Sn6N48)", "r²SCAN+rVV10": 10.69, "r²SCAN": 10.75, "PBEsol": 11.54, "LDA": 11.21, "HSE06": 10.55}, {"member": "n = 8 (Al32Sr8Sn8N48)", "note": "No value in r²SCAN+rVV10. It had 1 of its 24 columns turn over."}, {"member": "n = 12 (Al24Sr12Sn12N48)", "note": "Its own record lists a doubt. In r²SCAN+rVV10 and r²SCAN the wurtzite phase's gap is under 0.6 eV, where a functional's error in the gap can weigh heavily on the responses.", "r²SCAN+rVV10": 13.61, "r²SCAN": 13.93, "HSE06": 13.67}], "agreement": {"margin": 0.05, "all methods": {"on_each_member's_sign": {"agree": 5, "disagree": 0}, "on_each_pair's_order": {"agree": 10, "disagree": 0}}, "r²SCAN against r²SCAN+rVV10": {"on_each_member's_sign": {"agree": 5, "disagree": 0}, "on_each_pair's_order": {"agree": 10, "disagree": 0}, "mean_difference": 0.104, "mean_absolute_difference_as_percent_of_the_mean_size": 0.9, "mean_absolute_difference_in_changes_between_members_as_percent_of_their_mean_size": 6.8}, "HSE06 against r²SCAN+rVV10": {"on_each_member's_sign": {"agree": 5, "disagree": 0}, "on_each_pair's_order": {"agree": 10, "disagree": 0}, "mean_difference": -0.054, "mean_absolute_difference_as_percent_of_the_mean_size": 0.7, "mean_absolute_difference_in_changes_between_members_as_percent_of_their_mean_size": 5.4}, "PBEsol against r²SCAN+rVV10": {"on_each_member's_sign": {"agree": 4, "disagree": 0}, "on_each_pair's_order": {"agree": 6, "disagree": 0}, "mean_difference": 0.703, "mean_absolute_difference_as_percent_of_the_mean_size": 6.8, "mean_absolute_difference_in_changes_between_members_as_percent_of_their_mean_size": 13.7}, "LDA against r²SCAN+rVV10": {"on_each_member's_sign": {"agree": 4, "disagree": 0}, "on_each_pair's_order": {"agree": 6, "disagree": 0}, "mean_difference": 0.413, "mean_absolute_difference_as_percent_of_the_mean_size": 4.0, "mean_absolute_difference_in_changes_between_members_as_percent_of_their_mean_size": 9.2}}}, {"quantity": "the wurtzite phase's e33, in C/m²", "methods_and_checks": ["DFT, for one domain at 0 K, from structures that the learned potential PET-MAD proposed. Each functional has its own relaxations. Against measurements, the constants e of stress-free cells in r²SCAN+rVV10 had errors of −13 to +24% (14 values) in AlN and its alloys."], "members": [{"member": "n = 0 (Al48N48)", "r²SCAN+rVV10": 1.51, "r²SCAN": 1.46, "PBEsol": 1.59, "LDA": 1.64, "HSE06": 1.53}, {"member": "n = 2 (Al44Sr2Sn2N48)", "r²SCAN+rVV10": 1.55, "r²SCAN": 1.51, "PBEsol": 1.6, "LDA": 1.67, "HSE06": 1.55}, {"member": "n = 4 (Al40Sr4Sn4N48)", "r²SCAN+rVV10": 1.32, "r²SCAN": 1.26, "PBEsol": 1.39, "LDA": 1.46, "HSE06": 1.31}, {"member": "n = 6 (Al36Sr6Sn6N48)", "r²SCAN+rVV10": 1.11, "r²SCAN": 1.06, "PBEsol": 1.18, "LDA": 1.25, "HSE06": 1.1}, {"member": "n = 8 (Al32Sr8Sn8N48)", "note": "No value in r²SCAN+rVV10. It had 1 of its 24 columns turn over."}, {"member": "n = 12 (Al24Sr12Sn12N48)", "note": "Its own record lists a doubt. In r²SCAN+rVV10 and r²SCAN the wurtzite phase's gap is under 0.6 eV, where a functional's error in the gap can weigh heavily on the responses.", "r²SCAN+rVV10": 1.33, "r²SCAN": 1.33, "HSE06": 1.46}], "agreement": {"margin": 0.015, "all methods": {"on_each_member's_sign": {"agree": 5, "disagree": 0}, "on_each_pair's_order": {"agree": 8, "disagree": 0, "too_close_to_tell": 2}}, "r²SCAN against r²SCAN+rVV10": {"on_each_member's_sign": {"agree": 5, "disagree": 0}, "on_each_pair's_order": {"agree": 9, "disagree": 0, "too_close_to_tell": 1}, "mean_difference": -0.04, "mean_absolute_difference_as_percent_of_the_mean_size": 2.9, "mean_absolute_difference_in_changes_between_members_as_percent_of_their_mean_size": 12.1}, "HSE06 against r²SCAN+rVV10": {"on_each_member's_sign": {"agree": 5, "disagree": 0}, "on_each_pair's_order": {"agree": 9, "disagree": 0, "too_close_to_tell": 1}, "mean_difference": 0.026, "mean_absolute_difference_as_percent_of_the_mean_size": 2.5, "mean_absolute_difference_in_changes_between_members_as_percent_of_their_mean_size": 29.0}, "PBEsol against r²SCAN+rVV10": {"on_each_member's_sign": {"agree": 4, "disagree": 0}, "on_each_pair's_order": {"agree": 5, "disagree": 0, "too_close_to_tell": 1}, "mean_difference": 0.0675, "mean_absolute_difference_as_percent_of_the_mean_size": 4.9, "mean_absolute_difference_in_changes_between_members_as_percent_of_their_mean_size": 6.0}, "LDA against r²SCAN+rVV10": {"on_each_member's_sign": {"agree": 4, "disagree": 0}, "on_each_pair's_order": {"agree": 6, "disagree": 0}, "mean_difference": 0.132, "mean_absolute_difference_as_percent_of_the_mean_size": 9.7, "mean_absolute_difference_in_changes_between_members_as_percent_of_their_mean_size": 4.6}}}, {"quantity": "the wurtzite phase's d33 with its plane clamped, in pm/V", "methods_and_checks": ["DFT, for one domain at 0 K, from structures that the learned potential PET-MAD proposed. Each functional has its own relaxations. Against measurements, the constants d of stress-free cells in r²SCAN+rVV10 had errors of −22 to +28% (9 values) in AlN and its alloys."], "members": [{"member": "n = 0 (Al48N48)", "r²SCAN+rVV10": 3.92, "r²SCAN": 3.81, "PBEsol": 4.48, "LDA": 4.43, "HSE06": 4.02}, {"member": "n = 2 (Al44Sr2Sn2N48)", "r²SCAN+rVV10": 4.5, "r²SCAN": 4.38, "PBEsol": 5.01, "LDA": 4.99, "HSE06": 4.53}, {"member": "n = 4 (Al40Sr4Sn4N48)", "r²SCAN+rVV10": 4.2, "r²SCAN": 4.03, "PBEsol": 4.75, "LDA": 4.76, "HSE06": 4.19}, {"member": "n = 6 (Al36Sr6Sn6N48)", "r²SCAN+rVV10": 3.83, "r²SCAN": 3.66, "PBEsol": 4.38, "LDA": 4.37, "HSE06": 3.81}, {"member": "n = 8 (Al32Sr8Sn8N48)", "note": "No value in r²SCAN+rVV10. It had 1 of its 24 columns turn over."}, {"member": "n = 12 (Al24Sr12Sn12N48)", "note": "Its own record lists a doubt. In r²SCAN+rVV10 and r²SCAN the wurtzite phase's gap is under 0.6 eV, where a functional's error in the gap can weigh heavily on the responses.", "r²SCAN+rVV10": 6.45, "r²SCAN": 6.52, "HSE06": 7.14}], "agreement": {"margin": 0.05, "all methods": {"on_each_member's_sign": {"agree": 5, "disagree": 0}, "on_each_pair's_order": {"agree": 10, "disagree": 0}}, "r²SCAN against r²SCAN+rVV10": {"on_each_member's_sign": {"agree": 5, "disagree": 0}, "on_each_pair's_order": {"agree": 10, "disagree": 0}, "mean_difference": -0.1, "mean_absolute_difference_as_percent_of_the_mean_size": 2.8, "mean_absolute_difference_in_changes_between_members_as_percent_of_their_mean_size": 9.3}, "HSE06 against r²SCAN+rVV10": {"on_each_member's_sign": {"agree": 5, "disagree": 0}, "on_each_pair's_order": {"agree": 10, "disagree": 0}, "mean_difference": 0.158, "mean_absolute_difference_as_percent_of_the_mean_size": 3.7, "mean_absolute_difference_in_changes_between_members_as_percent_of_their_mean_size": 26.3}, "PBEsol against r²SCAN+rVV10": {"on_each_member's_sign": {"agree": 4, "disagree": 0}, "on_each_pair's_order": {"agree": 6, "disagree": 0}, "mean_difference": 0.542, "mean_absolute_difference_as_percent_of_the_mean_size": 13.2, "mean_absolute_difference_in_changes_between_members_as_percent_of_their_mean_size": 6.6}, "LDA against r²SCAN+rVV10": {"on_each_member's_sign": {"agree": 4, "disagree": 0}, "on_each_pair's_order": {"agree": 6, "disagree": 0}, "mean_difference": 0.525, "mean_absolute_difference_as_percent_of_the_mean_size": 12.8, "mean_absolute_difference_in_changes_between_members_as_percent_of_their_mean_size": 10.5}}}, {"quantity": "the wurtzite phase's thickness coupling kt², in %", "methods_and_checks": ["DFT, for one domain at 0 K, from structures that the learned potential PET-MAD proposed. Each functional has its own relaxations. Against measurements, the coupling of stress-free cells in r²SCAN+rVV10 had errors of −4 to +94% (7 values) in AlN and its alloys."], "members": [{"member": "n = 0 (Al48N48)", "r²SCAN+rVV10": 6.8, "r²SCAN": 6.4, "PBEsol": 7.6, "LDA": 7.9, "HSE06": 7.1}, {"member": "n = 2 (Al44Sr2Sn2N48)", "r²SCAN+rVV10": 7.0, "r²SCAN": 6.6, "PBEsol": 7.5, "LDA": 8.0, "HSE06": 7.1}, {"member": "n = 4 (Al40Sr4Sn4N48)", "r²SCAN+rVV10": 5.4, "r²SCAN": 4.9, "PBEsol": 6.0, "LDA": 6.4, "HSE06": 5.4}, {"member": "n = 6 (Al36Sr6Sn6N48)", "r²SCAN+rVV10": 4.3, "r²SCAN": 3.9, "PBEsol": 4.8, "LDA": 5.2, "HSE06": 4.3}, {"member": "n = 8 (Al32Sr8Sn8N48)", "note": "No value in r²SCAN+rVV10. It had 1 of its 24 columns turn over."}, {"member": "n = 12 (Al24Sr12Sn12N48)", "note": "Its own record lists a doubt. In r²SCAN+rVV10 and r²SCAN the wurtzite phase's gap is under 0.6 eV, where a functional's error in the gap can weigh heavily on the responses.", "r²SCAN+rVV10": 6.7, "r²SCAN": 6.6, "HSE06": 7.9}], "agreement": {"margin": 0.15, "all methods": {"on_each_member's_sign": {"agree": 5, "disagree": 0}, "on_each_pair's_order": {"agree": 7, "disagree": 1, "too_close_to_tell": 2}}, "r²SCAN against r²SCAN+rVV10": {"on_each_member's_sign": {"agree": 5, "disagree": 0}, "on_each_pair's_order": {"agree": 8, "disagree": 0, "too_close_to_tell": 2}, "mean_difference": -0.36, "mean_absolute_difference_as_percent_of_the_mean_size": 6.0, "mean_absolute_difference_in_changes_between_members_as_percent_of_their_mean_size": 11.8}, "HSE06 against r²SCAN+rVV10": {"on_each_member's_sign": {"agree": 5, "disagree": 0}, "on_each_pair's_order": {"agree": 7, "disagree": 1, "too_close_to_tell": 2}, "mean_difference": 0.32, "mean_absolute_difference_as_percent_of_the_mean_size": 5.3, "mean_absolute_difference_in_changes_between_members_as_percent_of_their_mean_size": 39.7}, "PBEsol against r²SCAN+rVV10": {"on_each_member's_sign": {"agree": 4, "disagree": 0}, "on_each_pair's_order": {"agree": 5, "disagree": 0, "too_close_to_tell": 1}, "mean_difference": 0.6, "mean_absolute_difference_as_percent_of_the_mean_size": 10.2, "mean_absolute_difference_in_changes_between_members_as_percent_of_their_mean_size": 10.5}, "LDA against r²SCAN+rVV10": {"on_each_member's_sign": {"agree": 4, "disagree": 0}, "on_each_pair's_order": {"agree": 5, "disagree": 0, "too_close_to_tell": 1}, "mean_difference": 1.0, "mean_absolute_difference_as_percent_of_the_mean_size": 17.0, "mean_absolute_difference_in_changes_between_members_as_percent_of_their_mean_size": 6.3}}}, {"quantity": "the wurtzite phase's C33, in GPa", "methods_and_checks": ["DFT, for one domain at 0 K, from structures that the learned potential PET-MAD proposed. Each functional has its own relaxations. Against measurements, the stiffness of stress-free cells in r²SCAN+rVV10 had errors of −16 to +14% (19 values) in AlN and its alloys."], "members": [{"member": "n = 0 (Al48N48)", "r²SCAN+rVV10": 384.0, "r²SCAN": 384.0, "PBEsol": 354.0, "LDA": 371.0, "HSE06": 381.0}, {"member": "n = 2 (Al44Sr2Sn2N48)", "r²SCAN+rVV10": 345.0, "r²SCAN": 344.0, "PBEsol": 319.0, "LDA": 335.0, "HSE06": 343.0}, {"member": "n = 4 (Al40Sr4Sn4N48)", "r²SCAN+rVV10": 315.0, "r²SCAN": 314.0, "PBEsol": 292.0, "LDA": 307.0, "HSE06": 314.0}, {"member": "n = 6 (Al36Sr6Sn6N48)", "r²SCAN+rVV10": 290.0, "r²SCAN": 288.0, "PBEsol": 271.0, "LDA": 285.0, "HSE06": 289.0}, {"member": "n = 8 (Al32Sr8Sn8N48)", "note": "No value in r²SCAN+rVV10. It had 1 of its 24 columns turn over."}, {"member": "n = 12 (Al24Sr12Sn12N48)", "note": "Its own record lists a doubt. In r²SCAN+rVV10 and r²SCAN the wurtzite phase's gap is under 0.6 eV, where a functional's error in the gap can weigh heavily on the responses.", "r²SCAN+rVV10": 207.0, "r²SCAN": 204.0, "HSE06": 204.0}], "agreement": {"margin": 1.5, "all methods": {"on_each_member's_sign": {"agree": 5, "disagree": 0}, "on_each_pair's_order": {"agree": 10, "disagree": 0}}, "r²SCAN against r²SCAN+rVV10": {"on_each_member's_sign": {"agree": 5, "disagree": 0}, "on_each_pair's_order": {"agree": 10, "disagree": 0}, "mean_difference": -1.4, "mean_absolute_difference_as_percent_of_the_mean_size": 0.5, "mean_absolute_difference_in_changes_between_members_as_percent_of_their_mean_size": 1.7}, "HSE06 against r²SCAN+rVV10": {"on_each_member's_sign": {"agree": 5, "disagree": 0}, "on_each_pair's_order": {"agree": 10, "disagree": 0}, "mean_difference": -2.0, "mean_absolute_difference_as_percent_of_the_mean_size": 0.6, "mean_absolute_difference_in_changes_between_members_as_percent_of_their_mean_size": 1.5}, "PBEsol against r²SCAN+rVV10": {"on_each_member's_sign": {"agree": 4, "disagree": 0}, "on_each_pair's_order": {"agree": 6, "disagree": 0}, "mean_difference": -24.5, "mean_absolute_difference_as_percent_of_the_mean_size": 7.3, "mean_absolute_difference_in_changes_between_members_as_percent_of_their_mean_size": 11.5}, "LDA against r²SCAN+rVV10": {"on_each_member's_sign": {"agree": 4, "disagree": 0}, "on_each_pair's_order": {"agree": 6, "disagree": 0}, "mean_difference": -9.0, "mean_absolute_difference_as_percent_of_the_mean_size": 2.7, "mean_absolute_difference_in_changes_between_members_as_percent_of_their_mean_size": 8.3}}}]}